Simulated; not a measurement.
{"formula": "Ca2CoWO6", "space_group": "R3", "property": "dielectric response", "method": {"name": "r²SCAN+U (U = 2.3 eV on Co and 3 eV on W) finite displacements for the vibrations and the Born charges, by forces and Berry phases, and HSE06 perturbation theory for the electronic permittivity, at 0 K, in its magnetic order", "program": "dft", "known_error": "In our tests of this method on magnetic insulators in which HSE06 gave a value, most of them with a U, the electronic permittivity was typically 5% from the measured one (12 crystals, whose mean errors reached 10%), and the static one typically 7% (15, many measured at room temperature, whose mean errors reached 21%)."}, "notes": ["Perturbation theory here doesn't take r²SCAN with spin, so the electronic permittivity is HSE06's, on the same structure.", "The indices and the reflectance, at normal incidence, hold well below the gap and above the vibrations, and the polarisability is by Clausius and Mossotti's relation. A single permittivity is a mean over directions, and the single index and the reflectance follow from the mean electronic permittivity. The principal indices are listed lowest first, and the birefringence is their spread.", "Tensors have x along a and y in the plane of a and b, and a Born tensor is that of the atom at its site's listed position, with a row for each direction of the field. An element's sites are numbered in the structure's order.", "The listed frequencies are harmonic, at Γ and transverse, with each degenerate set given once. Stability away from Γ wasn't calculated.", "The static permittivity is for a cell that keeps its shape, so it leaves out any part from a piezoelectric strain.", "The values leave out spin–orbit coupling.", "The remaining notes are on the crystal's structure and ground state.", "In our tests on oxides, the gap in r²SCAN with a U missed measured ones by 0.5 eV on average, and was about as often too wide as too narrow.", "r²SCAN+U can choose the wrong magnetic order, or give one to a crystal that really has none."], "values": {"static_permittivity": 26.1, "electronic_permittivity": 4.38, "ionic_permittivity": 21.7, "refractive_index": 2.09, "principal_refractive_indices": [2.074, 2.102, 2.102], "birefringence": 0.028, "reflectance_below_the_gap": 0.125, "electronic_polarisability_Å3_per_formula_unit": 15.0, "static_permittivity_tensor": [[18.7, 0, 0], [0, 18.7, 0], [0, 0, 40.9]], "electronic_permittivity_tensor": [[4.42, 0, 0], [0, 4.42, 0], [0, 0, 4.3]], "born_charges_e": [{"site": "Ca1", "mean": 2.47, "tensor": [[2.64, 0.09, 0], [-0.09, 2.64, 0], [0, 0, 2.14]]}, {"site": "Ca2", "mean": 2.51, "tensor": [[2.47, 0.18, 0], [-0.18, 2.47, 0], [0, 0, 2.6]]}, {"site": "Co", "mean": 2.64, "tensor": [[2.64, -0.27, 0], [0.27, 2.64, 0], [0, 0, 2.62]]}, {"site": "W", "mean": 7.49, "tensor": [[7.57, 0.26, 0], [-0.26, 7.57, 0], [0, 0, 7.33]]}, {"site": "O1", "mean": -2.5, "tensor": [[-2.55, -0.91, 0.74], [-0.81, -2.55, 0.77], [0.88, 1.05, -2.38]]}, {"site": "O2", "mean": -2.54, "tensor": [[-3.27, 0.27, -1.09], [0.34, -1.84, 0.37], [-1.08, 0.3, -2.51]]}], "infrared_active_frequencies_cm-1": [105, 106, 165, 180, 212, 229, 240, 274, 290, 301, 350, 365, 443, 470, 579, 586, 625, 834], "permittivity_that_each_adds": [1.04, 6.97, 2.65, 1.64, 0.93, 1.59, 0.01, 0.15, 0.96, 0.04, 4.17, 0.03, 0.03, 0.06, 0.11, 0.59, 0.78, 0.0], "other_optical_frequencies_cm-1": [], "highest_polar_longitudinal_frequency_cm-1": 835}, "measured": ["Measured on Ca2CoWO6 (P21/c): highest zone-centre phonon 825 cm⁻¹ (powder, Raman)."], "structure": {"cell": {"a": 5.512, "c": 13.493}, "sites": [["Ca", "3a", 0, 0, 0], ["Ca", "3a", 0, 0, 0.5027], ["Co", "3a", 0, 0, 0.2388], ["W", "3a", 0, 0, 0.7358], ["O", "9b", 0.0114, 0.4241, 0.4776], ["O", "9b", 0.0937, 0.7354, 0.3152]], "relaxed_in": "r²SCAN+U (U = 2.3 eV on Co and 3 eV on W)", "starting_structure": "a calculated one from the Materials Project"}, "ground_state": {"method": "r²SCAN+U", "program": "dft", "energy_above_hull_meV_per_atom": 27, "magnetic_order": "antiferromagnetic"}, "notes_on_the_results": {"notes": ["Of the 21.7 that the ions add to the mean permittivity, 6.97 comes from the vibration at 106 cm⁻¹ (kinetic energy 75% Ca and 17% O), 4.17 from that at 350 cm⁻¹ (78% O and 11% Ca) and 2.65 from that at 165 cm⁻¹ (84% Ca and 15% O). The lowest vibration that adds 0.1 or more is at 105 cm⁻¹ (84% O and 16% Ca), and adds 1.04. The polar vibrations' mean frequency, weighted by what each adds and taken over inverse squares, is 150 cm⁻¹.", "The lowest optical vibration's kinetic energy is 84% O and 16% Ca, and the highest one's 100% O.", "For comparison, the crystal was relaxed again and calculated wholly in PBEsol, with a U of 3.32 eV on Co and 6.2 eV on W. Its volume there is 0.9% smaller. Its gap on the k-mesh is then 2.28 eV. That gives a mean electronic permittivity of 5.14 and a static one of 24.0, with the lowest vibration at 122 cm⁻¹. That relaxation, and any run in PBEsol with phonons or Berry phases, count in this record's times, but not in its values.", "The remaining notes are on the crystal's structure and ground state.", "The crystal lies 27 meV per atom above another structure of this formula, a measured one (COD 7222332) in space group P2_1/c."]}, "run_times": {"this_property": ["r²SCAN+U finite-difference Γ-point phonons with their ground state (20 atoms, 64 k-points, spin-polarised): 23 min on 16 vCPUs (Intel Xeon).", "r²SCAN+U single point with Berry-phase polarisation, 21 runs (20 atoms, 6×6×6 k-mesh, spin-polarised): 31 s to 2.4 min each on 16 vCPUs (Intel Xeon), summing to 35 min.", "HSE06 single point (20 atoms, 25 k-points, spin-polarised): 2.7 min on 16 vCPUs (Intel Xeon).", "HSE06 DFPT permittivity and Born charges with their ground state (20 atoms, 25 k-points, further k-points of its own for the field's response, spin-polarised): 6.0 min on 32 vCPUs (Intel Xeon).", "PBEsol+U single point, 4 runs (20 atoms, spin-polarised): from 11 s to 50 s (both of those: 32 k-points) on 4 vCPUs (Intel Xeon), summing to 88 s.", "PBEsol+U single point (20 atoms, 196 k-points, spin-polarised): 17 s on 16 vCPUs (Intel Xeon).", "PBEsol+U search for the lowest filling of the orbitals, 2 runs (20 atoms, 16 k-points, spin-polarised, light settings): 15 s to 5.3 min each on 4 vCPUs (Intel Xeon).", "PBEsol+U relaxation (20 atoms, 32 k-points, spin-polarised, 7 steps): 8 s on 16 vCPUs (Intel Xeon).", "PBEsol+U single point with band energies, 2 runs (20 atoms, 196 k-points, spin-polarised): 22 s (bands at 10 k-points) and 33 s (bands at 47 k-points) on 16 vCPUs (Intel Xeon).", "PBEsol+U DFPT Γ-point phonons, permittivity and Born charges with their ground state (20 atoms, 64 k-points, 128-point k-mesh for the field's response in a reduced basis, spin-polarised): 48 min on 16 vCPUs (Intel Xeon).", "Together these used 33 vCPU-hours."]}}